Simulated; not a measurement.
{"formula": "YInSe3", "space_group": "P3m1", "property": "piezoelectric response", "method": {"name": "r²SCAN+rVV10, from the Berry phases and stresses of strained cells, the Born charges and the vibrations at Γ, at 0 K, with the response to a field in r²SCAN", "program": "dft", "known_error": "In our tests of r²SCAN on three crystals like wurtzite, d₃₃ was 2 to 20% from the measured one, and a soft crystal's coefficients, or those whose electrons' and atoms' parts largely cancel, can be much further off."}, "notes": ["The coefficients are the independent ones of one domain, in Voigt's notation, with x along a and y in the plane of a and b. e is for a held strain, and d for a free crystal. Both change sign in the inverted crystal."], "caution": "The crystal's structure or ground state is in some doubt; see the notes after the results.", "structure": {"cell": {"a": 4.145, "c": 9.659}, "sites": [["Y", "1a", 0, 0, 0], ["In", "1b", "1/3", "2/3", 0.4369], ["Se", "1a", 0, 0, 0.5527], ["Se", "1b", "1/3", "2/3", 0.1744], ["Se", "1c", "2/3", "1/3", 0.8544]], "relaxed_in": "r²SCAN+rVV10", "starting_structure": "a calculated one from the Alexandria database"}, "values": {"largest_longitudinal_e_C_per_m2": 0.71, "largest_longitudinal_d_pC_per_N": 18.0, "largest_shear_d_pC_per_N": 15.2, "size_of_hydrostatic_d_pC_per_N": 15.2, "largest_longitudinal_g_mV_m_per_N": 198, "largest_thickness_coupling_k2_percent": 13.1, "largest_shear_thickness_coupling_k2_percent": 4.2, "largest_clamped_film_e31f_C_per_m2": 0.19, "largest_harvesting_figure_GPa": 0.32, "e_C_per_m2": {"e15": -0.04, "e22": 0.07, "e31": -0.21, "e33": -0.71}, "d_pC_per_N": {"d15": -2.5, "d22": 1.1, "d31": 1.4, "d33": -18.0}, "elastic_constants_GPa": {"C11": 79.1, "C12": 30.2, "C13": 19.9, "C33": 42.5, "C44": 12.4, "C14": 5.8}}, "ground_state": {"method": "r²SCAN+rVV10", "program": "dft", "energy_above_hull_meV_per_atom": 29, "magnetic_order": "none"}, "notes_on_the_results": {"notes": ["The longitudinal e is largest in size along c, at −0.71 C/m². Of that, +0.11 comes from the electrons with the atoms held, and −0.82 from the atoms' shifts, to which the vibration at 106 cm⁻¹ (66% Se, 18% In and 17% Y, by kinetic energy) gives −0.46.", "A plate's most nearly longitudinal thickness vibration has a coupling k² of up to 13.1%, with the plate's normal along c. Along it, the static permittivity with the cell held is 8.9, and the stiffness against stretching is 43 GPa. A shear thickness vibration's k² is up to 4.2%, with the normal along (x, y, z) = (0.00, −0.58, 0.82). Its motion is along (x, y, z) = (0.00, 0.65, 0.76), with an e of 0.28 C/m² in size and a stiffness at zero field of 18.8 GPa. The static permittivity along that normal is 10.4.", "In a film that its substrate holds in the plane, the transverse coefficient e₃₁,f, which is the charge on its faces for a stretch in the plane, is up to 0.19 C/m² in size, with the film's normal along (x, y, z) = (0.00, 0.81, 0.59). With that normal, e₃₁,f is −0.19 C/m² for a stretch along (x, y, z) = (0.00, −0.59, 0.81), against −0.01 for one across that. Of the −0.19, +0.21 comes from the electrons with the atoms held, and −0.40 from the atoms' shifts, to which the vibration at 113 cm⁻¹ (91% Se, by kinetic energy) gives −0.30. The harvesting figure e₃₁,f²/ε is up to 0.32 GPa, with the normal along (x, y, z) = (0.00, 0.79, 0.61), where the film's relative permittivity is 12.2.", "In size, the largest longitudinal d is 18.0 pC/N, along c. The largest voltage coefficient g of a plate with electrodes on its faces, which is d over the free crystal's permittivity, both along its normal, is 198 mV m/N, along c. The largest shear coefficient of any cut is 15.2 pC/N in size, with the field along (x, y, z) = (0.00, 0.61, 0.79), and the shear in a plane that contains the field. The hydrostatic coefficient, which is the polarisation that an equal pressure on all sides gives, is 15.2 pC/N in size. For a field along the polar axis, in whichever sense gives the larger result, the least of the three principal strain coefficients is −1.4 pC/N.", "The remaining notes are on the crystal's structure and ground state.", "At its size, the gap in r²SCAN+rVV10 is typically 20 to 40% too narrow, by our tests, and can be under half the real one."]}, "run_times": {"this_property": ["r²SCAN+rVV10 finite-difference Γ-point phonons with their ground state (5 atoms, 243 k-points): 41 s on 16 vCPUs (Intel Xeon).", "r²SCAN DFPT permittivity and Born charges with their ground state (5 atoms, 243 k-points, 576-point k-mesh for the density and further k-points of its own for the field's response): 42 s on 16 vCPUs (AMD EPYC).", "r²SCAN+rVV10 single point with Berry-phase polarisation, 5 runs (5 atoms, 256 k-points): 18 to 46 s each on 4 vCPUs (Intel Xeon), summing to 2.9 min.", "Together these used 34 vCPU-minutes."]}}